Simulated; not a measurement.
{"fragment": "Rh(PF3)4", "formula": "RhP4F12", "face": "Rh(111)", "about": "Part of a network of reactions for the thermal atomic layer deposition of Rh on itself. The slab was cut from the crystal at rev-vdW-DF2's lattice (a = 3.811 Å), and is 6.6 Å thick, with its lowest 50% of atoms held. In rev-vdW-DF2's tests of this slab with Cl, CO and an adatom, a finer k-mesh than the energies' moved an energy of adsorption by up to 0.01 eV (0.6%), a wider cell (where the site was the same) by 0.04 eV (2.1%), and more held layers by 0.06 eV (3.0%), where the percentages are of those energies' mean size. The clean slab has no moment in rev-vdW-DF2, but r²SCAN+rVV10 has a magnetic state that is 3 meV an atom lower, which isn't used.", "method": "Plane-wave PAW DFT. rev-vdW-DF2 made the structures and vibrations, from starts that learned potentials proposed, and r²SCAN+rVV10, optB88-vdW and RPBE are single points on those structures. optB88-vdW is close kin to rev-vdW-DF2, so their agreement shows little, and RPBE has no dispersion, so it binds large fragments too weakly. A star marks what is adsorbed. Each fragment is alone in its cell on a clean face, where a film that grows is crowded and rough. Energies are electronic, with no zero-point energy unless they say so. The slab is Rh100, with its lowest 50 atoms held, in a cell of 1.57 nm² by 25 Å, with a dipole correction. Its k-mesh is 2×2 shifted for structures and 3×3 for energies, which are extrapolated from a Gaussian smearing of 0.2 eV. Each energy had a search for lower electronic states. rev-vdW-DF2's also tested for a magnet, and the other methods have spin only where it found one. Free molecules and solids were relaxed in rev-vdW-DF2 too, in cells and meshes of their own, and each method has one cutoff for them and the slab. Atoms count as bonded within 1.22 times the sum of their covalent radii plus 0.1 Å, and hollows of different stacking aren't told apart. Wavenumbers are with the slab held still, so by the reduced mass the stretch of a bond to one of its atoms is too low, by up to about half where that atom is much the lighter.", "search": "The learned potential PET-MAD relaxed 112 starts, which were made by docking it at random sites. It then tried 96 changes to the lowest. Another learned potential relaxed 144 more starts. DFT relaxed 5 of the proposed structures. Its state came from none of those searches' starts, but from a second search or a saddle's descent.", "known_errors": ["Against 9 binding energies of H, O and small molecules on Ru, Rh and Ir, derived from measurements, the mean absolute error was 0.33 eV (29% of the mean size) in rev-vdW-DF2, 0.49 (43%) in r²SCAN+rVV10, 0.33 (29%) in optB88-vdW and 0.29 (25%) in RPBE. In rev-vdW-DF2, all of them were too strong. RPBE's error is mostly that of NH₃ and two alkanes, which it binds too weakly or not at all. In rev-vdW-DF2, 7 differences between them of over 0.2 eV (0.61 on average) were 25% off, and 100% had the right sign. So rev-vdW-DF2 missed our pass mark (0.2 eV and 25%, with differences under 50% off and 85% right in sign). Trends between faces are barely tested. No measured case had a halogen, a precursor or a large ligand, or was on Mo or a compound.", "In all 26 whole reactions that were checked against tabulated enthalpies (of metal halides, carbonyls and RuO₄), all four methods put the way from the gaseous precursor to the film too far uphill, by a mean 1.6 to 1.9 eV a molecule (47% to 57% of the mean size). Their spread doesn't show this error, and how it's shared among the steps is unknown.", "A random 75 early fragments were searched again, about three times as hard and from another seed. In rev-vdW-DF2 that found a state over 0.1 eV lower (3% of a mean formation energy) in 6 of them, by at most 0.8 eV. The larger ones among them had had about 50 to 65 starts on PET-MAD, where later ones have 112."], "first_starts_that_became_something_else_on_PET-MAD": {"Rh(PF2)(PF3)2* + PF3* + F*": 27, "Rh(PF3)3* + PF3*": 17, "Rh(PF3)2* + 2 PF3*": 15, "Rh(PF2)(PF3)* + 2 PF3* + F*": 8, "others": 37}, "formation_energy_eV": {"reaction": "Rh(solid) + 12 HF(g) + 4 PH3(g) → Rh(PF3)4* + 12 H2(g)", "rev-vdW-DF2": -9.41, "r²SCAN+rVV10": -11.23, "optB88-vdW": -10.0, "RPBE": -4.98, "range": "6.25 eV, 70% of their mean size (1.82 eV without RPBE)", "signs": "agree"}, "in_rev-vdW-DF2": {"bonded": "Rh to 3 Rh; P to 1 Rh (×3); F to 1 Rh (×3)", "bonds_to_the_slab_Å": {"Rh1–Rh(s)": [2.76, 2.77, 2.77], "P3–Rh(s)": [2.27], "F5–Rh(s)": [2.31], "F6–Rh(s)": [2.31], "P7–Rh(s)": [2.27], "P11–Rh(s)": [2.27], "F13–Rh(s)": [2.31]}, "own_bonds_Å": {"Rh1–P3": 2.37, "F2–P3": 1.59, "P3–F4": 1.6, "P3–F5": 1.69, "Rh1–P7": 2.37, "F6–P7": 1.69, "P7–F8": 1.59, "P7–F9": 1.6, "Rh1–P11": 2.37, "F10–P11": 1.6, "P11–F12": 1.59, "P11–F13": 1.69, "Rh1–P15": 2.22, "F14–P15": 1.57, "P15–F16": 1.57, "P15–F17": 1.57}, "bader_charge_e": -0.41, "bader_charges_e": {"Rh1": -0.13, "F2": -0.79, "P3": 2.21, "F4": -0.79, "F5": -0.77, "F6": -0.77, "P7": 2.21, "F8": -0.79, "F9": -0.79, "F10": -0.79, "P11": 2.21, "F12": -0.79, "F13": -0.77, "F14": -0.78, "P15": 2.47, "F16": -0.78, "F17": -0.78}, "work_function_eV": {"clean": 5.42, "with_it": 5.86}, "d_band_centre_of_the_bonded_atoms_when_clean_eV": -1.77, "largest_move_of_a_slab_atom_Å": 0.28, "wavenumbers_cm-1": "37 41 45 46 50 51 89 89 92 102 102 110 148 151 152 152 168 168 174 174 186 203 203 220 237 237 252 310 312 313 359 360 390 391 391 486 493 494 504 524 526 543 742 743 757 789 797 798 843 850 851", "structure_Å": "Rh1 0.00 0.00 2.48; F2 -2.66 0.88 3.51; P3 -1.78 1.57 2.38; F4 -0.94 2.69 3.14; F5 -3.02 2.71 2.21; F6 -0.84 -3.97 2.22; P7 -0.47 -2.32 2.38; F8 0.56 -2.74 3.52; F9 -1.86 -2.15 3.14; F10 2.79 -0.54 3.15; P11 2.25 0.75 2.38; F12 2.09 1.86 3.52; F13 3.85 1.26 2.22; F14 1.27 -0.51 5.47; P15 0.00 0.00 4.69; F16 -1.08 -0.85 5.46; F17 -0.21 1.35 5.47; Rh(s) -0.03 -1.65 0.26; Rh(s) -1.40 0.85 0.25; Rh(s) 1.44 0.80 0.26; Rh(s) -2.71 3.16 -0.04; Rh(s) -1.38 -3.94 -0.03; Rh(s) 4.10 0.78 -0.03"}, "doubts": ["Some of these results are doubtful; see the notes after them."], "notes_on_the_results": {"doubts": ["In DFT 4 of its 5 starts didn't stay whole, and the lowest of those became Rh(PF3)2* + 2 PF3*, so this minimum may be a high and short-lived one, whose energy is no guide to how strongly the face binds it."]}, "run_times": ["a search for a fragment's poses with the learned potential PET-MAD (117 atoms): 2,477 s on 16 vCPUs (AMD EPYC).", "relaxations with a learned potential, and not DFT (117 atoms): 52 s on one shared H100.", "rev-vdW-DF2 relaxation of a slab, 6 runs (100 to 117 atoms): 59 to 1,235 s each on 16 vCPUs (AMD EPYC).", "rev-vdW-DF2 single point on a slab, with a search for lower electronic states, 3 runs (100 to 117 atoms): 37 to 1,348 s each on 16 vCPUs (AMD EPYC).", "r²SCAN+rVV10 single point on a slab, with a search for lower electronic states, 2 runs (100 to 117 atoms): 352 to 500 s each on 16 vCPUs (AMD EPYC).", "optB88-vdW single point on a slab, with a search for lower electronic states, 2 runs (100 to 117 atoms): 75 to 216 s each on 16 vCPUs (AMD EPYC).", "RPBE single point on a slab, with a search for lower electronic states, 2 runs (100 to 117 atoms): 57 to 148 s each on 16 vCPUs (AMD EPYC).", "rev-vdW-DF2 force constants of an adsorbate by finite differences in the DFT code, 3 runs (117 atoms): 1,477 to 2,098 s each on 16 vCPUs (AMD EPYC)."]}